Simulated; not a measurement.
{"formula": "ZrV2", "space_group": "Fd-3m", "property": "relaxed structure and ground state", "method": {"name": "r²SCAN+rVV10", "program": "dft", "in_general": "The crystal is relaxed with density functional theory in a plane-wave PAW code, using r²SCAN+rVV10, with spin. That is r²SCAN, a meta-GGA functional, with the nonlocal rVV10 term for dispersion forces. DFT starts from a learned potential's guess (PET-MAD or PET-OMat) where that lies near the starting structure, and from the starting structure too where the guess goes far. A few collinear magnetic orders are tried wherever a moment survives, and the relaxation keeps the starting symmetry unless such an order lowers it. All this is at 0 K, for perfectly ordered crystals, without zero-point energy, spin–orbit coupling or a Hubbard U.", "caveats": ["In our tests, without rVV10, r²SCAN made most magnetic metals' net moments too large, a few by over half. A weak moment can be several times too large, and even a large one may not be real."]}, "notes": ["In our tests, without rVV10, r²SCAN made most magnetic metals' net moments too large, a few by over half. A weak moment can be several times too large, and even a large one may not be real."], "values": {"volume_Å3_per_atom": 16.82, "density_g_per_cm3": 6.35, "formation_energy_eV_per_atom": 0.07, "cohesive_energy_eV_per_atom": 5.21, "band_gap_eV": 0.0, "magnetic_order": "antiferromagnetic", "net_spin_moment_μB_per_formula_unit": 0.0, "largest_atomic_spin_moment_μB": 1.12}, "structure": {"origin_choice": 2, "cell": {"a": 7.391}, "sites": [["Zr", "8a", 0.125, 0.125, 0.125], ["V", "16d", 0.5, 0.5, 0.5]], "relaxed_in": "r²SCAN+rVV10", "starting_structure": "a measured one from the Crystallography Open Database", "before_relaxation": {"space_group": "Fd-3m", "origin_choice": 2, "cell": {"a": 7.439}, "sites": [["Zr", "8a", 0.125, 0.125, 0.125], ["V", "16d", 0.5, 0.5, 0.5]]}}, "measured": ["Measured at an unlisted temperature: a = 7.439 Å (Physica Status Solidi, Sectio A: Applied Research 31, 655, 1975; COD 1539828). The relaxed volume is 1.9% smaller."], "notes_on_the_results": {"notes": ["Relaxed ZrV₂: space group Fd-3m, 6 atoms in the primitive cell, 16.82 Å³ per atom, 6.35 g/cm³", "Neighbours: Zr has 12 V at 3.06 Å and 4 Zr at 3.20 Å. V has 6 V at 2.61 Å and 6 Zr at 3.06 Å [icosahedron].", "Formation energy: 0.070 eV per atom, from ω-Zr (space group P6/mmm, lower in r²SCAN+rVV10 than its usual form) and bcc V (space group Im-3m).", "Magnetism: undecided, since the lowest states are too close to rank with confidence. One has a net moment of 0.8 μB per formula unit, and the results here are for another, which is antiferromagnetic, with no net moment. Spins are opposed in 2/3 of the V–V pairs at 2.61 Å. The spins form alternating (100) layers, 1.8 Å apart. The moments within atomic spheres, whose radii are about 0.4 of each atom's shortest bond and so grow with it, are V ±1.12 μB.", "This is the lowest state found from eight collinear starts. On the structure to which parallel spins first relaxed, rougher runs with fewer k-points give the states these energies in meV per V, by the share of V–V pairs that are opposed: this order (2/3 at 2.58 Å and 2/3 at 4.48 Å), −16.2; half at 2.58 Å and half at 4.48 Å (0.8 to 1.2 μB on V), −14.8; 2/3 at 2.58 Å and 1/3 at 4.48 Å (0.3 μB on V), −0.7; parallel (0.2 μB on V), −0.7; no moments, 0. With each relaxed and with the full k-points, this state lies 17.9 meV per V below parallel spins.", "Parallel spins gain 9.1 meV per V over the state without moments, to which they first led, when they are relaxed from the opposed order's structure and larger moments. The comparison of the orders is with that state.", "This order strains the crystal by up to 0.6%, which is averaged out in the structure above.", "Band gap (r²SCAN+rVV10): none, so it is a metal. The density of states at the Fermi level, averaged over about 0.1 eV, is 1.42 per eV per atom."]}, "run_times": {"this_calculation": ["r²SCAN+rVV10 single point, 13 runs: from 4 s (6 atoms, 7×7×7 k-mesh, light settings) to 58 s (12 atoms, 216 k-points, spin-polarised, light settings) on 4 vCPUs, summing to 3.5 min.", "r²SCAN+rVV10 single point, 2 runs (6 atoms, spin-polarised): 7 s (1,024 k-points) and 10 s (10×10×10 k-mesh) on 16 vCPUs (AMD EPYC).", "r²SCAN+rVV10 relaxation, 2 runs (6 atoms, 7×7×7 k-mesh): 7 s (3 steps) and 9 s (spin-polarised, 5 steps) on 4 vCPUs.", "r²SCAN+rVV10 relaxation, 2 runs (6 atoms, 7×7×7 k-mesh, spin-polarised): 8 s (7 steps) and 44 s (9 steps) on 16 vCPUs.", "r²SCAN+rVV10 single point (12 atoms, 256 k-points, spin-polarised, light settings): 2.1 min on 16 vCPUs (AMD EPYC).", "r²SCAN+rVV10 single point with band energies (6 atoms, 10×10×10 k-mesh, bands at 326 k-points, spin-polarised): 12 s on 16 vCPUs (AMD EPYC).", "Together these used 71 vCPU-minutes."]}}